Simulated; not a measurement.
{"formula": "BaSrZr2O6", "space_group": "Cmmm", "property": "infrared spectrum", "method": {"name": "r²SCAN, from the harmonic vibrations at Γ and the Born charges", "program": "dft", "known_error": "In our tests of r²SCAN on 200 measured infrared and Raman lines of 41 crystals, half of the frequencies were within 1.6% and nine in ten within 7%, soft ones worst, but no intensity was compared with a measurement."}, "notes": ["Only a few kinds of bond are examined in naming a mode's motion, so it may also stretch others.", "The lines are at their harmonic, transverse frequencies, and a negative one is imaginary. Stability away from Γ wasn't calculated. Intensities are areas, averaged over directions and for a mole of the formula as it's written. A relative one has the largest as 100, and is null where symmetry forbids the line. Brackets give the direction of the field that is absorbed. Only the main shares of the kinetic energy are given.", "The remaining notes are on the crystal's structure and ground state.", "The gap in r²SCAN is typically 20 to 30% too narrow, by our tests."], "caution": "Some of these results are doubtful; see the notes after them.", "values": {"infrared_active_lines": 19, "strongest_line_cm-1": null, "as_calculated_for_the_unstable_structure": {"strongest_line_cm-1": 208, "its_intensity_km_per_mol": 2000, "total_intensity_km_per_mol": 13474, "highest_polar_longitudinal_frequency_cm-1": 717, "lines": [{"frequency_cm-1": -28, "symmetry": "B2u (∥ b)", "relative_intensity": 28, "raman_active": false, "kinetic_energy": "Sr 69%, O 23%"}, {"frequency_cm-1": 54, "symmetry": "B3u (∥ a)", "relative_intensity": 22, "raman_active": false, "kinetic_energy": "Sr 67%, O 28%"}, {"frequency_cm-1": 73, "symmetry": "B1u (∥ c)", "relative_intensity": 10, "raman_active": false, "kinetic_energy": "Sr 72%, Ba 20%"}, {"frequency_cm-1": 81, "symmetry": "B3u (∥ a)", "relative_intensity": 21, "raman_active": false, "kinetic_energy": "Ba 61%, O 25%"}, {"frequency_cm-1": 116, "symmetry": "B2u (∥ b)", "relative_intensity": 16, "raman_active": false, "kinetic_energy": "Ba 58%, O 26%, Zr 16%"}, {"frequency_cm-1": 119, "symmetry": "B1u (∥ c)", "relative_intensity": 32, "raman_active": false, "kinetic_energy": "Ba 46%, O 36%"}, {"frequency_cm-1": 145, "symmetry": "Au", "relative_intensity": null, "raman_active": false, "kinetic_energy": "Zr 98%"}, {"frequency_cm-1": 158, "symmetry": "Ag", "relative_intensity": null, "raman_active": true, "kinetic_energy": "O 100%"}, {"frequency_cm-1": 160, "symmetry": "B2u (∥ b)", "relative_intensity": 9, "raman_active": false, "kinetic_energy": "O 84%"}, {"frequency_cm-1": 188, "symmetry": "B3u (∥ a)", "relative_intensity": 5, "raman_active": false, "kinetic_energy": "O 55%, Zr 37%"}, {"frequency_cm-1": 195, "symmetry": "B2u (∥ b)", "relative_intensity": 85, "raman_active": false, "kinetic_energy": "Zr 49%, O 42%"}, {"frequency_cm-1": 202, "symmetry": "B3u (∥ a)", "relative_intensity": 19, "raman_active": false, "kinetic_energy": "O 76%, Zr 18%"}, {"frequency_cm-1": 202, "symmetry": "B1u (∥ c)", "relative_intensity": 10, "raman_active": false, "kinetic_energy": "O 82%"}, {"frequency_cm-1": 208, "symmetry": "B1u (∥ c)", "relative_intensity": 100, "raman_active": false, "kinetic_energy": "O 56%, Zr 38%"}, {"frequency_cm-1": 229, "symmetry": "B3u (∥ a)", "relative_intensity": 77, "raman_active": false, "kinetic_energy": "O 70%, Zr 29%"}, {"frequency_cm-1": 241, "symmetry": "B2u (∥ b)", "relative_intensity": 12, "raman_active": false, "kinetic_energy": "O 79%, Zr 20%"}, {"frequency_cm-1": 274, "symmetry": "B2g", "relative_intensity": null, "raman_active": true, "kinetic_energy": "O 100%"}, {"frequency_cm-1": 291, "symmetry": "B3g", "relative_intensity": null, "raman_active": true, "kinetic_energy": "O 100%"}, {"frequency_cm-1": 351, "symmetry": "B3u (∥ a)", "relative_intensity": 0, "raman_active": false, "kinetic_energy": "Zr 62%, O 30%"}, {"frequency_cm-1": 358, "symmetry": "B2u (∥ b)", "relative_intensity": 0, "raman_active": false, "kinetic_energy": "Zr 65%, O 28%"}, {"frequency_cm-1": 416, "symmetry": "Ag", "relative_intensity": null, "raman_active": true, "kinetic_energy": "O 100%"}, {"frequency_cm-1": 481, "symmetry": "Au", "relative_intensity": null, "raman_active": false, "kinetic_energy": "O 98%", "motion": "stretches Zr–O"}, {"frequency_cm-1": 501, "symmetry": "B2u (∥ b)", "relative_intensity": 69, "raman_active": false, "kinetic_energy": "O 98%", "motion": "stretches Zr–O"}, {"frequency_cm-1": 510, "symmetry": "B3u (∥ a)", "relative_intensity": 81, "raman_active": false, "kinetic_energy": "O 98%", "motion": "stretches Zr–O"}, {"frequency_cm-1": 512, "symmetry": "B1u (∥ c)", "relative_intensity": 76, "raman_active": false, "kinetic_energy": "O 99%", "motion": "stretches Zr–O"}, {"frequency_cm-1": 556, "symmetry": "B1g", "relative_intensity": null, "raman_active": true, "kinetic_energy": "O 100%", "motion": "stretches Zr–O"}, {"frequency_cm-1": 775, "symmetry": "B1g", "relative_intensity": null, "raman_active": true, "kinetic_energy": "O 100%", "motion": "stretches Zr–O"}]}}, "structure": {"cell": {"a": 8.279, "b": 8.332, "c": 4.196}, "sites": [["Ba", "2a", 0, 0, 0], ["Sr", "2b", 0.5, 0, 0], ["Zr", "4f", 0.25, 0.25, 0.5], ["O", "4e", 0.25, 0.25, 0], ["O", "4h", 0.2881, 0, 0.5], ["O", "4j", 0, 0.218, 0.5]], "relaxed_in": "r²SCAN", "starting_structure": "a calculated one from the Materials Project"}, "ground_state": {"method": "r²SCAN", "program": "dft", "energy_above_hull_meV_per_atom": 22, "magnetic_order": "none"}, "notes_on_the_results": {"notes": ["By symmetry, the optical modes are 2Ag + 2B1g + B2g + B3g, seen in Raman spectra alone; 5B1u + 7B2u + 7B3u, seen in infrared spectra alone; and 2Au, seen in neither.", "The second strongest line, at 195 cm⁻¹, is 85% as strong as the strongest, so a small error could make them change places. No line or strength counts as a value, since the structure is unstable.", "The Born charges, as means over directions and each element's atoms, are 2.69 for Ba, 2.56 for Sr, 5.95 for Zr and −2.86 for O. A line's dipole needn't follow from the mean Born charges, since their principal values run from −4.74 to −1.77 for O.", "An imaginary frequency means that in r²SCAN the crystal would distort along that vibration. Moving the atoms along the vibration at 28i cm⁻¹ would lower the space group to Amm2."]}, "run_times": {"this_property": ["r²SCAN DFPT Γ-point phonons, permittivity and Born charges with their ground state (10 atoms, 64 k-points, further k-points of its own for the field's response): 57 s on 4 vCPUs (Intel Xeon 6975P-C)."]}}